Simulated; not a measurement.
{"formula": "CaB5O7F3", "space_group": "Cmc2_1", "property": "orbital make-up of the electronic states", "method": {"name": "r²SCAN, with Löwdin's projections of the states", "program": "our DFT code", "known_error": "In our tests on 61 crystals, our DFT code and VASP agreed within 0.05 eV on a centre and 1 point on a share nine times in ten, but another choice of orbitals often changes a share by 10 to 60% of itself, and typically moves a centre by 0.1 eV, or by 0.3 for an early metal's d and 0.7 for a metal's p."}, "notes": ["Our DFT code projects the states on free atoms' orbitals, made orthogonal by Löwdin's method, and our own script averages over energy, so counts and shares are approximate.", "A shell's centre is the mean energy of the middle 80% of its filled states, over all its element's atoms, and its marks are the means around their 10% and 90% points. Its count includes its share of the bonds, so a formally empty shell has one too.", "What a shell has below the lowest energy that is counted, as in the 2s bands of N, O and F, is left out, so its count can be short.", "Energies are from the valence-band top, and states are counted down to −12 eV. A shell may have gaps between its marks, so its centre is a mean and needn't be a level. Weight in a distant band can pull a mark far out, and the centre too.", "The shares of the highest filled and the lowest empty state are means over any states that are degenerate with them. Those within 0.3 eV can differ, since a flatter band nearby can outweigh that state.", "The empty d shell of Ca is projected on for the shares, and not for the counts.", "The d shell of Ca is wide enough to take in part of the neighbours' states, so its weight in the filled states can be too high.", "The remaining notes are on the crystal's structure and ground state.", "The gap in r²SCAN is typically 20 to 30% too narrow, by our tests."], "caution": "Some of these results are doubtful; see the notes after them.", "structure": {"cell": {"a": 9.895, "b": 8.38, "c": 7.947}, "sites": [["Ca", "4a", 0, 0.2393, 0], ["B", "4a", 0, 0.1726, 0.3772], ["B", "8b", 0.1338, 0.3618, 0.5769], ["B", "8b", 0.2362, 0.2328, 0.3245], ["O", "4a", 0, 0.3119, 0.4978], ["O", "8b", 0.1158, 0.1748, 0.2691], ["O", "8b", 0.1441, 0.2936, 0.7436], ["O", "8b", 0.2449, 0.3172, 0.4703], ["F", "4a", 0, 0.0317, 0.4782], ["F", "8b", 0.1304, 0.4685, 0.0884]], "relaxed_in": "r²SCAN", "starting_structure": "a calculated one from the Open Quantum Materials Database"}, "values": {"filled_shells": {"B 2p": {"electrons_per_atom": 1.0, "centre_eV": -5.15, "lower_mark_eV": -7.4, "upper_mark_eV": -2.3}, "O 2p": {"electrons_per_atom": 4.9, "centre_eV": -2.96, "lower_mark_eV": -7.5, "upper_mark_eV": -0.5}, "F 2p": {"electrons_per_atom": 5.6, "centre_eV": -3.56, "lower_mark_eV": -6.3, "upper_mark_eV": -1.6}}, "shares_within_0.3_eV_of_the_valence_band_top_percent": {"O 2p": 91, "F 2p": 7, "the rest": 1}, "shares_within_0.3_eV_of_the_conduction_band_bottom_percent": {"Ca 3d": 5, "B 2p": 3, "O 2p": 1, "the rest": 91}, "shares_of_the_highest_filled_state_percent": {"O 2p": 93, "F 2p": 6, "the rest": 1}, "shares_of_the_lowest_empty_state_percent": {"Ca 3d": 2, "B 2p": 1, "the rest": 96}}, "ground_state": {"method": "r²SCAN", "program": "our DFT code", "energy_above_hull_meV_per_atom": 0, "magnetic_order": "none"}, "notes_on_the_results": {"notes": ["The rest of the states lies in shells that aren't named, such as most elements' outer s, or in no orbital, as between the atoms. At the conduction-band bottom it is so large that the named shells are a poor description. Most metals' empty p shells aren't projected on, so their neighbours' counts and shares take in part of that weight."]}, "run_times": {"this_property": ["Our DFT code, r²SCAN single point with density of states, 2 runs (32 atoms, 4×4×4 k-mesh, 567-point k-mesh for the density of states): 54 to 57 s each on 16 vCPUs (AMD EPYC).", "Of these, the runs added for the analysis of the shells (methods run: r²SCAN) used 14 vCPU-minutes.", "Of these, the runs added for the analysis of the band edges (methods run: r²SCAN) used 15 vCPU-minutes.", "A calculation may also rest on runs that weren't added for it."]}}